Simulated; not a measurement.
{"series": "Loss of Br from SiBrₙH₄₋ₙ as a radical, in the gas", "what_changes": "the number of Br ligands, n", "about": "These values are gathered from the members' own records, and the series may have further members that aren't given here. A pair of members is compared in the methods that have both. The methods disagree on it if two put it in opposite orders, each by more than any stated margin, and it's otherwise too close to tell if one is within that margin. Signs are counted likewise. A percentage is null where the mean size is within the margin. Agreement between methods doesn't show that they're right.", "quantities": [{"quantity": "the reaction's enthalpy at 298 K, in kJ/mol", "methods_and_checks": ["Single points, in Gaussian bases, on PBE0-D3(BJ) structures, with shared vibrational and spin–orbit terms. CCSD(T) is in a triple-zeta basis, with MP2's correction to quadruple zeta. A member may never have been made. The check that follows covers only the members that are marked as within it. On 36 measured main-group bond enthalpies (nearly all to H, halogens or alkyls, and none of them to Ga or In), ωB97M-V is off by a mean of 10 kJ/mol (3.1%), and passes the marks that were set beforehand."], "members": [{"member": "SiH3Br", "note": "It's within the check.", "ωB97M-V": 381.1, "PBE0-D3(BJ)": 376.2, "r²SCAN-D4": 373.8, "ωB97M(2)": 386.4, "CCSD(T)": 381.0}, {"member": "SiH2Br2", "note": "It's within the check.", "ωB97M-V": 380.7, "PBE0-D3(BJ)": 375.6, "r²SCAN-D4": 373.9, "ωB97M(2)": 387.2, "CCSD(T)": 382.7}, {"member": "SiHBr3", "note": "It's within the check.", "ωB97M-V": 373.8, "PBE0-D3(BJ)": 368.0, "r²SCAN-D4": 365.9, "ωB97M(2)": 381.1, "CCSD(T)": 377.4}, {"member": "SiBr4", "note": "It's within the check.", "ωB97M-V": 362.1, "PBE0-D3(BJ)": 355.2, "r²SCAN-D4": 351.8, "ωB97M(2)": 370.0, "CCSD(T)": 366.7}], "agreement": {"margin": 4.0, "all methods": {"on_each_member's_sign": {"agree": 4, "disagree": 0}, "on_each_pair's_order": {"agree": 4, "disagree": 0, "too_close_to_tell": 2}}, "PBE0-D3(BJ) against ωB97M-V": {"on_each_member's_sign": {"agree": 4, "disagree": 0}, "on_each_pair's_order": {"agree": 5, "disagree": 0, "too_close_to_tell": 1}, "mean_difference": -5.68, "mean_absolute_difference_as_percent_of_the_mean_size": 1.5, "mean_absolute_difference_in_changes_between_members_as_percent_of_their_mean_size": 10.5}, "r²SCAN-D4 against ωB97M-V": {"on_each_member's_sign": {"agree": 4, "disagree": 0}, "on_each_pair's_order": {"agree": 5, "disagree": 0, "too_close_to_tell": 1}, "mean_difference": -8.08, "mean_absolute_difference_as_percent_of_the_mean_size": 2.2, "mean_absolute_difference_in_changes_between_members_as_percent_of_their_mean_size": 17.4}, "ωB97M(2) against ωB97M-V": {"on_each_member's_sign": {"agree": 4, "disagree": 0}, "on_each_pair's_order": {"agree": 5, "disagree": 0, "too_close_to_tell": 1}, "mean_difference": 6.75, "mean_absolute_difference_as_percent_of_the_mean_size": 1.8, "mean_absolute_difference_in_changes_between_members_as_percent_of_their_mean_size": 13.5}, "CCSD(T) against ωB97M-V": {"on_each_member's_sign": {"agree": 4, "disagree": 0}, "on_each_pair's_order": {"agree": 4, "disagree": 0, "too_close_to_tell": 2}, "mean_difference": 2.52, "mean_absolute_difference_as_percent_of_the_mean_size": 0.7, "mean_absolute_difference_in_changes_between_members_as_percent_of_their_mean_size": 24.6}}}, {"quantity": "the length of the bond that breaks, in Å", "methods_and_checks": ["Relaxed in PBE0-D3(BJ), in the DFT code. On 33 measured gas-phase bond lengths, PBE0-D3(BJ) is off by a mean of 0.009 Å (0.5%), and passes the marks that were set beforehand."], "members": [{"member": "SiH3Br", "PBE0-D3(BJ)": 2.217}, {"member": "SiH2Br2", "PBE0-D3(BJ)": 2.205}, {"member": "SiHBr3", "PBE0-D3(BJ)": 2.196}, {"member": "SiBr4", "PBE0-D3(BJ)": 2.192}]}]}